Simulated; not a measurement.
{"formula": "Ni2InGeO6", "space_group": "P1", "property": "band gap and magnetic moments under pressure", "method": {"name": "r²SCAN+U (U = 2.4 eV on Ni), from cells of slightly less and more volume with the shape and atoms relaxed, at 0 K", "program": "dft", "known_error": "In our tests of r²SCAN on nine mostly stiff crystals without moments, the gap's dE/d ln V was on average 1.0 eV from the measured one and its dE/dP 7 meV per GPa, though a soft crystal's error per GPa can be many times that, and those tests say nothing of a magnet's slopes."}, "notes": ["The remaining notes are on the crystal's structure and ground state.", "In our tests on oxides of divalent Mn or Ni, the gap in r²SCAN with a U was mostly too narrow, by up to 1.8 eV.", "r²SCAN+U can choose the wrong magnetic order, or give one to a crystal that really has none."], "caution": "Some of these results are doubtful; see the notes after them.", "values": {"gap_slope_with_pressure_meV_per_GPa": 1.3, "gap_slope_with_log_volume_eV": -0.27, "least_direct_gap_slope_with_log_volume_eV": -0.58, "log_moment_slope_with_log_volume": 0.57, "hydrostatic_bulk_modulus_GPa": 199}, "structure": {"cell": {"a": 4.993, "b": 5.043, "c": 5.401, "alpha": 62.63, "beta": 89.74, "gamma": 61.43}, "sites": [["Ni", "1a", 0, 0, 0], ["Ni", "1a", 0.4922, 0.0226, 0.4655], ["In", "1a", 0.2086, 0.5864, 0.6138], ["Ge", "1a", 0.6927, 0.6116, 0.0723], ["O", "1a", 0.0703, 0.1508, 0.253], ["O", "1a", 0.2958, 0.0766, 0.7996], ["O", "1a", 0.425, 0.506, 0.2722], ["O", "1a", 0.6251, 0.5116, 0.7882], ["O", "1a", 0.7895, 0.8068, 0.2593], ["O", "1a", 0.8809, 0.8331, 0.798]], "relaxed_in": "r²SCAN+U (U = 2.4 eV on Ni)", "starting_structure": "a calculated one from the Alexandria database"}, "ground_state": {"method": "r²SCAN+U", "program": "dft", "energy_above_hull_meV_per_atom": 76, "band_gap_eV": 0.71, "magnetic_order": "antiferromagnetic"}, "notes_on_the_results": {"notes": ["With 2% less and more volume (steps of 0.02 in ln V), and the shape and atoms relaxed, in the same magnetic order, the pressure changes by +4.16 and −3.80 GPa, which is a bulk modulus of 199 GPa. Each 1% of volume changes a by 0.29%, b by 0.29% and c by 0.37%, and the angles too.", "The r²SCAN+U gap changes by +5 meV when squeezed and by −6 meV when stretched, so dE/d ln V is −0.27 eV and dE/dP is 1.3 meV per GPa.", "The least direct gap changes by +11 meV when squeezed and by −12 meV when stretched, so its dE/d ln V is −0.58 eV and its dE/dP is 2.9 meV per GPa.", "The integral of the spin density's size, which is 0.32 μB per atom, changes by −1.11% when squeezed and by +1.18% when stretched, so d ln m/d ln V is 0.57.", "A slope of under 1 eV in the volume is within the method's error, so even its sign is unsure."]}, "run_times": {"this_property": ["r²SCAN+U relaxation in a fixed cell, 9 runs (20 atoms, 200 k-points, spin-polarised): from 45 s (1 step) to 1.9 min (5 steps) on 16 vCPUs (AMD EPYC), summing to 14 min.", "r²SCAN+U single point with band energies, 3 runs (20 atoms, 200 k-points, bands at 98 k-points, spin-polarised): 49 to 56 s each on 16 vCPUs (AMD EPYC), summing to 2.6 min.", "Together these used 4.4 vCPU-hours."]}}